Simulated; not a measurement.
{"material": "amorphous SiO₂/largely crystalline HfO₂ with an oxide layer of 50% Dy and 50% Zr, at 3.6×10¹⁴ cations/cm²", "family": "thinner and thicker dipole layers between amorphous silica and largely crystalline hafnia", "design": {"dopant": "Dy", "codopant": "Zr", "share": 50, "cations": 4}, "added_cations_1e14_per_cm2": {"Dy": 1.81, "Zr": 1.81}, "method": "Learned potentials made this structure. NEP89 quenched the two films, and PET-MAD relaxed them, and then, with every mass set to 25 u, melted the middle of the stack at 5000 K, held it at 3200 K for 4.5 ps, cooled it to 1400 K in 9 ps and then to 100 K, and relaxed it. r²SCAN in our DFT code at 500 eV (PAW, Γ point, dipole correction) then relaxed it for up to 12 steps, towards 0.12 eV/Å. Atoms tagged 0 stayed where the potentials put them, and those tagged 2 moved as one body. The undoped stacks' and crystalline oxides' values were calculated beforehand in our DFT code, with the same PAW files. A threshold shift is the vacuum step of a blank, which is the same stack with a layer of HfO₂, less this stack's. The learned potential is poor for open 4f shells, so it melted Y in place of Dy, and only the DFT relaxation tells the two apart. There Dy is trivalent, with its 4f electrons held in the core, so their levels are left out of the gap. The blank's layer has as many cations as this one. What HSE06 adds to the blank is taken from a blank with eight. No cell was tested for whether bonds still join the silica to the hafnia.", "check_against_measurements": "At this dose the method failed its check. With La, Al and Y, mean shifts from the blank were 0.165 V off, where predicting no shift gives 0.166, though the three came out in the measured order. From the stack with no layer, which wasn't the check's zero, they were 0.05 V off. The measured values were interpolated or scaled from other doses, and the other elements and quantities are unchecked at this one. Measured with Dy alone, in other stacks: about −0.25 V from a 1 nm cap, of which an unknown share reached the interface (Van Elshocht et al., Journal of Vacuum Science and Technology B 27, 209, 2009). No measured shift was compared for Zr.", "limits": "There is no silicon channel, gate metal or fixed charge, and the layer was put at the interface by hand. The potentials have no explicit long-range electrostatics. PET-MAD's energies favour large dipoles more than r²SCAN's do, so it probably exaggerates differences between layers. The slab's free faces can set its gap. The melt's height is fixed by an assumed volume for each oxide, which the added thickness mostly repeats.", "note": "This is one small glass. Its step scatters from glass to glass by 0.6 to 1.2 V, depending on the layer, so only the mean of many is a prediction. A state's shares are as our DFT code divides it among the atoms, and another division would give other shares.", "caution": "Some of these results are doubtful; see the notes after them.", "zero_of_the_shifts": "The blank only adds HfO₂ to HfO₂, which should shift nothing, yet its vacuum step lies 0.21 ± 0.05 V from that of the stack with no layer, for an unknown cause. So the zero of these shifts is unsure by about that much, and those from the blank were mostly more negative than the measured ones. This layer's mean shift is negative from the blank and positive from the stack with no layer, so the calculation doesn't show which way it moves a threshold.", "threshold_shift_of_all_cells_V": {"mean": -0.064, "standard_error": 0.065, "cells": 128, "mean_from_the_stack_with_no_layer": 0.15}, "r2SCAN": {"vacuum_step_hafnia_less_silica_eV": -1.41, "slab_gap_eV": 4.251, "highest_filled_state_shares": {"Si": 0.0, "O": 0.95, "Hf": 0.05, "Zr": 0.0, "Dy": 0.0}, "lowest_empty_state_shares": {"Si": 0.01, "O": 0.3, "Hf": 0.12, "Zr": 0.57, "Dy": 0.01}, "threshold_shift_V": 0.178, "largest_force_left_eV_per_angstrom": 0.117, "dopants": {"Dy": {"effective_coordination_number": 4.51, "oxygen_bond_angstrom": 2.2, "share_of_its_oxygens_on_Si": 0.4, "share_of_its_oxygens_on_Hf": 0.9}, "Zr": {"effective_coordination_number": 4.92, "oxygen_bond_angstrom": 2.061, "share_of_its_oxygens_on_Si": 0.4, "share_of_its_oxygens_on_Hf": 0.8}}, "Si_O_Si_bridges": 39, "oxygens_on_one_Si": 18, "O_O_bonds": 0}, "structure_from_the_learned_potentials": {"cell_angstrom": [10.5, 10.5, 28.0], "elements": "Si Si O O Si O Si O Si Si O O O O O O Si O O Si O O Si O O O O O Si O O O O Si O O Si Si O O Si O Si Si O O Si Si O O O O O O Si O O O O O O O Si O O Si O Si Si O O Si O O O Hf Hf O Hf Hf O Hf Hf O O O O O O Hf O O O O O O O O O Hf Hf O O O Hf Hf O O O Hf O O O O Hf O Hf O O Hf Hf O Hf Hf Hf Hf O O O O O Hf O Hf O O O O O Hf O O O Hf O Zr O O O Dy O O O Zr Dy", "tags": "10101111000111100010000110110000000110011110001110101001110001100001000111221222111212212211122122212112111212222121112212112121112222112121112211111111111", "positions_angstrom": [[2.516, 7.195, 12.715], [3.743, 7.962, 6.223], [2.525, 0.764, 13.543], [6.683, 7.696, 8.118], [0.1, 5.693, 13.132], [1.166, 7.765, 9.582], [6.031, 0.901, 12.322], [2.696, 5.601, 9.259], [7.82, 4.75, 7.276], [2.595, 2.684, 7.552], [5.491, 1.182, 6.389], [3.241, 6.137, 19.11], [3.322, 9.616, 15.17], [3.01, 3.553, 16.934], [6.603, 9.541, 9.935], [7.615, 5.301, 8.794], [2.109, 6.927, 8.532], [10.08, 1.79, 8.389], [5.962, 6.596, 10.541], [6.416, 6.373, 9.002], [4.412, 10.348, 8.351], [3.906, 3.559, 7.872], [4.159, 0.345, 6.815], [6.52, 2.347, 12.917], [5.71, 3.831, 16.675], [9.396, 4.462, 7.113], [3.662, 6.37, 11.909], [5.08, 0.868, 10.961], [6.806, 7.455, 6.506], [1.114, 6.364, 7.4], [6.284, 1.548, 8.886], [2.072, 2.208, 8.989], [2.573, 7.153, 5.371], [4.028, 4.717, 8.992], [5.128, 5.672, 8.34], [0.436, 1.75, 10.949], [10.418, 8.841, 9.41], [6.64, 1.864, 7.32], [7.368, 5.939, 6.251], [0.937, 6.855, 12.301], [7.926, 10.081, 16.665], [8.834, 9.964, 18.003], [7.73, 9.321, 11.145], [9.496, 8.738, 6.578], [3.752, 9.564, 5.923], [1.523, 3.654, 6.879], [5.022, 5.599, 11.464], [0.726, 1.353, 9.448], [4.567, 4.341, 10.513], [0.493, 5.216, 5.183], [4.391, 1.939, 15.467], [6.892, 3.44, 7.043], [1.208, 4.494, 13.283], [9.544, 8.254, 8.139], [1.056, 6.641, 5.808], [7.498, 8.14, 12.237], [9.246, 9.082, 10.545], [0.765, 10.223, 9.261], [3.296, 7.754, 7.787], [2.926, 1.389, 6.662], [8.011, 1.134, 6.923], [9.598, 2.478, 13.733], [3.534, 9.992, 13.538], [10.473, 7.84, 5.626], [5.292, 7.533, 5.89], [9.605, 1.288, 6.895], [10.063, 10.273, 6.513], [5.554, 0.25, 9.52], [0.107, 3.94, 6.175], [7.954, 8.522, 6.036], [10.096, 2.412, 5.786], [4.303, 3.476, 15.904], [5.311, 6.8, 16.829], [5.103, 7.77, 14.294], [1.944, 3.972, 21.0], [8.664, 0.471, 22.382], [4.974, 0.375, 18.631], [4.663, 7.477, 20.806], [3.417, 0.473, 22.391], [6.078, 2.223, 21.281], [0.369, 7.982, 16.908], [1.818, 4.805, 15.369], [2.632, 1.01, 15.881], [9.915, 3.975, 20.796], [9.197, 2.119, 17.831], [9.914, 0.474, 20.8], [4.713, 2.226, 22.758], [5.731, 9.11, 19.181], [4.663, 0.477, 20.804], [0.831, 5.723, 21.282], [6.44, 0.232, 17.139], [6.029, 5.31, 12.734], [7.574, 6.11, 15.192], [9.912, 7.474, 20.797], [1.944, 7.475, 21.002], [5.072, 10.475, 13.292], [9.962, 2.226, 22.756], [7.522, 9.224, 22.806], [7.521, 5.719, 22.811], [6.902, 5.484, 17.242], [6.078, 9.223, 21.284], [0.773, 5.511, 19.096], [8.352, 0.905, 15.814], [2.271, 2.224, 22.817], [1.575, 7.389, 18.349], [9.345, 7.174, 16.065], [6.123, 5.871, 19.088], [2.272, 9.224, 22.816], [2.532, 6.76, 14.276], [3.416, 7.473, 22.393], [7.193, 0.473, 20.99], [4.663, 3.981, 20.806], [1.943, 0.473, 21.003], [0.149, 4.056, 16.679], [0.831, 2.223, 21.285], [5.952, 2.061, 18.972], [6.698, 7.005, 13.637], [8.041, 3.401, 15.585], [9.963, 9.22, 22.756], [8.667, 7.47, 22.383], [7.195, 2.309, 17.223], [7.52, 2.221, 22.805], [10.469, 0.439, 18.564], [4.783, 7.346, 18.746], [0.83, 9.222, 21.285], [10.004, 2.275, 15.796], [7.194, 3.973, 20.991], [8.014, 8.71, 15.818], [3.791, 4.519, 14.803], [0.954, 9.265, 19.167], [7.19, 7.471, 20.998], [3.416, 3.973, 22.392], [9.962, 5.721, 22.753], [8.666, 3.971, 22.381], [8.818, 6.094, 17.606], [0.793, 2.422, 19.17], [4.713, 5.724, 22.768], [3.3, 0.777, 17.757], [2.27, 5.724, 22.812], [9.823, 4.066, 18.551], [10.477, 6.126, 14.724], [2.293, 6.231, 16.686], [4.715, 9.226, 22.762], [6.076, 5.721, 21.289], [7.476, 0.189, 12.006], [3.698, 7.574, 15.76], [2.921, 8.782, 12.623], [1.453, 2.572, 15.064], [7.78, 3.957, 18.289], [1.16, 2.344, 12.803], [3.314, 8.381, 17.707], [0.673, 0.735, 16.662], [9.128, 5.132, 12.721], [7.952, 3.607, 13.601], [2.92, 4.089, 18.992]]}, "structure_after_r2SCAN": {"cell_angstrom": [10.5, 10.5, 28.0], "elements": "Si Si O O Si O Si O Si Si O O O O O O Si O O Si O O Si O O O O O Si O O O O Si O O Si Si O O Si O Si Si O O Si Si O O O O O O Si O O O O O O O Si O O Si O Si Si O O Si O O O Hf Hf O Hf Hf O Hf Hf O O O O O O Hf O O O O O O O O O Hf Hf O O O Hf Hf O O O Hf O O O O Hf O Hf O O Hf Hf O Hf Hf Hf Hf O O O O O Hf O Hf O O O O O Hf O O O Hf O Zr O O O Dy O O O Zr Dy", "tags": "10101111000111100010000110110000000110011110001110101001110001100001000111221222111212212211122122212112111212222121112212112121112222112121112211111111111", "positions_angstrom": [[2.53, 7.172, 12.669], [3.743, 7.962, 6.223], [2.554, 0.734, 13.482], [6.683, 7.696, 8.118], [0.114, 5.684, 13.085], [1.175, 7.769, 9.576], [6.045, 0.875, 12.306], [2.695, 5.598, 9.255], [7.82, 4.75, 7.276], [2.595, 2.684, 7.552], [5.491, 1.182, 6.389], [3.288, 6.167, 19.059], [3.347, 9.582, 15.106], [3.064, 3.55, 16.856], [6.628, 9.548, 9.913], [7.615, 5.301, 8.794], [2.109, 6.927, 8.532], [10.08, 1.79, 8.389], [5.962, 6.592, 10.54], [6.416, 6.373, 9.002], [4.412, 10.348, 8.351], [3.906, 3.559, 7.872], [4.159, 0.345, 6.815], [6.528, 2.32, 12.901], [5.768, 3.831, 16.578], [9.396, 4.462, 7.113], [3.671, 6.333, 11.878], [5.086, 0.85, 10.953], [6.806, 7.455, 6.506], [1.114, 6.364, 7.4], [6.284, 1.548, 8.886], [2.072, 2.208, 8.989], [2.573, 7.153, 5.371], [4.028, 4.717, 8.992], [5.128, 5.672, 8.34], [0.414, 1.721, 10.931], [10.438, 8.847, 9.396], [6.64, 1.864, 7.32], [7.368, 5.939, 6.251], [0.956, 6.836, 12.246], [7.973, 10.096, 16.616], [8.887, 9.996, 17.951], [7.757, 9.327, 11.119], [9.496, 8.738, 6.578], [3.752, 9.564, 5.923], [1.523, 3.654, 6.879], [5.037, 5.573, 11.453], [0.731, 1.342, 9.434], [4.587, 4.32, 10.496], [0.493, 5.216, 5.183], [4.426, 1.932, 15.389], [6.892, 3.44, 7.043], [1.215, 4.481, 13.24], [9.544, 8.254, 8.139], [1.056, 6.641, 5.808], [7.539, 8.133, 12.196], [9.279, 9.112, 10.532], [0.795, 10.219, 9.218], [3.296, 7.754, 7.787], [2.926, 1.389, 6.662], [8.011, 1.134, 6.923], [9.66, 2.459, 13.672], [3.554, 9.958, 13.48], [10.473, 7.84, 5.626], [5.292, 7.533, 5.89], [9.605, 1.288, 6.895], [10.063, 10.273, 6.513], [5.561, 0.242, 9.511], [0.107, 3.94, 6.175], [7.954, 8.522, 6.036], [10.096, 2.412, 5.786], [4.349, 3.471, 15.827], [5.342, 6.784, 16.766], [5.125, 7.716, 14.215], [1.966, 4.01, 20.926], [8.686, 0.509, 22.308], [5.02, 0.405, 18.565], [4.684, 7.514, 20.733], [3.439, 0.511, 22.318], [6.1, 2.26, 21.207], [0.409, 7.977, 16.845], [1.859, 4.796, 15.312], [2.681, 0.988, 15.814], [9.936, 4.013, 20.722], [9.252, 2.142, 17.769], [9.935, 0.512, 20.726], [4.735, 2.264, 22.684], [5.758, 9.137, 19.114], [4.685, 0.514, 20.73], [0.852, 5.761, 21.208], [6.488, 0.242, 17.08], [6.056, 5.277, 12.704], [7.602, 6.131, 15.16], [9.934, 7.512, 20.723], [1.965, 7.513, 20.928], [5.098, 10.434, 13.266], [9.983, 2.263, 22.682], [7.543, 9.262, 22.732], [7.542, 5.757, 22.737], [6.94, 5.494, 17.184], [6.1, 9.261, 21.21], [0.826, 5.529, 19.024], [8.407, 0.912, 15.76], [2.292, 2.261, 22.743], [1.619, 7.416, 18.287], [9.383, 7.181, 16.012], [6.182, 5.912, 19.026], [2.293, 9.262, 22.742], [2.542, 6.748, 14.23], [3.437, 7.511, 22.32], [7.214, 0.511, 20.916], [4.685, 4.018, 20.732], [1.965, 0.511, 20.93], [0.21, 4.056, 16.618], [0.852, 2.26, 21.211], [5.996, 2.087, 18.9], [6.738, 6.981, 13.583], [8.106, 3.406, 15.511], [9.984, 9.257, 22.682], [8.689, 7.507, 22.309], [7.25, 2.32, 17.152], [7.542, 2.258, 22.731], [10.522, 0.47, 18.499], [4.825, 7.371, 18.674], [0.851, 9.26, 21.211], [10.067, 2.276, 15.733], [7.215, 4.011, 20.917], [8.058, 8.721, 15.782], [3.83, 4.523, 14.732], [1.0, 9.293, 19.096], [7.212, 7.509, 20.924], [3.437, 4.011, 22.319], [9.984, 5.758, 22.679], [8.688, 4.008, 22.307], [8.871, 6.088, 17.544], [0.845, 2.467, 19.098], [4.734, 5.762, 22.694], [3.344, 0.781, 17.688], [2.292, 5.762, 22.739], [9.857, 4.092, 18.478], [10.499, 6.132, 14.67], [2.33, 6.212, 16.641], [4.736, 9.263, 22.688], [6.098, 5.758, 21.215], [7.498, 0.187, 11.988], [3.734, 7.545, 15.697], [2.942, 8.756, 12.559], [1.511, 2.557, 15.002], [7.82, 3.961, 18.209], [1.213, 2.333, 12.749], [3.357, 8.384, 17.625], [0.723, 0.737, 16.595], [9.139, 5.131, 12.68], [7.997, 3.56, 13.533], [2.9, 4.135, 18.908]]}, "notes_on_the_results": {"known_limit": "Where our DFT code holds a lanthanide's 4f shell in the core, it uses pslibrary's PAW files with an added f projector. That projector was set by agreement with VASP, so a repeat in VASP isn't wholly independent. "}, "run_times": ["melt and quench of 2 cells with the learned potential PET-MAD, 64 runs (155 atoms): 1,913 to 5,503 s each on 4 vCPUs (AMD EPYC, Intel Xeon).", "r²SCAN relaxation in our DFT code, 128 runs (155 atoms): 96 to 713 s each on 16 vCPUs (AMD EPYC, Intel Xeon).", "HSE06 single point in our DFT code, 4 runs (155 atoms): 552 to 812 s each on 16 vCPUs (AMD EPYC)."]}